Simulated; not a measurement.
{"formula": "Ge2SeS", "space_group": "Pmc2_1", "property": "second-order optical susceptibility", "method": {"name": "r²SCAN perturbation theory to third order, for the electrons at low frequency with the ions held, on the structure from r²SCAN+rVV10", "program": "The DFT code, with our own scripts for the figures over directions", "known_error": "In our tests on CdTe, ZnGeP₂, GaAs and ZnO, whose gaps in r²SCAN are under 1.5 eV, the largest entries were 1.2, 1.2, 1.35 and 3.2 times those measured with infrared light (ZnO's by Zu et al., arXiv:2304.14532), and a smaller entry was far rougher."}, "notes": ["The response has local fields but no excitons, and keeps r²SCAN's own gap, which is about 1.3 eV on its k-mesh, though a mesh can miss the band edges.", "d is half of χ⁽²⁾, in Voigt's notation with x, y and z along a, b and c. Symmetry, and Kleinman's at low frequency, gives the entries that aren't listed, and all change sign in the inverted crystal.", "A powder's d is Kurtz and Perry's root mean square over orientations, which ignores phase matching. The largest d is a size, without its sign.", "The remaining notes are on the crystal's structure and ground state.", "The gap in r²SCAN+rVV10 is typically 20 to 30% too narrow, by our tests."], "values": {"powder_d_pm_per_V": 21.3, "largest_d_with_pump_and_harmonic_polarised_alike_pm_per_V": 52.3, "light_polarised_for_that_d": "along c", "d_pm_per_V": {"d33": 52.3, "d31": -7.04, "d32": -3.5}, "refractive_indices_for_light_polarised": {"along a": 3.508, "along b": 3.385, "along c": 3.421}, "miller_ratio_pm_per_V": 0.017}, "structure": {"cell": {"a": 3.703, "b": 4.499, "c": 10.748}, "sites": [["Ge", "2a", 0, 0.1086, 0], ["Ge", "2b", 0.5, 0.3558, 0.2485], ["Se", "2a", 0, 0.2617, 0.7685], ["S", "2b", 0.5, 0.2392, 0.4682]], "relaxed_in": "r²SCAN+rVV10", "starting_structure": "a calculated one from the Materials Project"}, "ground_state": {"method": "r²SCAN+rVV10", "program": "dft", "energy_above_hull_meV_per_atom": 31, "magnetic_order": "none"}, "notes_on_the_results": {"notes": ["Miller's ratio is the powder's d over the cube of the mean linear susceptibility. The run bounds its own numerical error at 0.15 pm/V in an entry of d."]}, "run_times": {"this_property": ["r²SCAN DFPT Raman tensors and χ⁽²⁾ with their ground state (8 atoms, 90 k-points, 840-point k-mesh for the density and further k-points of its own for the field's response): 6.6 min on 16 vCPUs (AMD EPYC)."]}}